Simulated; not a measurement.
{"material": "amorphous As₅Te₅₀S₄₅", "nominal_atomic_percent": {"As": 5.0, "S": 45.0, "Te": 50.0}, "how_its_cells_were_made": "A learned potential (a NEP) cooled 6 melts of about 100 atoms (starting temperature 1200 K) at 0.7 K/ps, under 0.3 GPa, and another, PET-MAD, annealed them. VASP, in r²SCAN+rVV10 without spin, then relaxed each glass's atoms and volume at 0 K. The melts were cooled under a load, which was chosen to bring six trial glasses near their measured densities. So fast a quench leaves more disorder than a real glass has, and the composition may really crystallise or unmix.", "cell": "Number 4 of 6. One cell's values scatter about the glass's.", "atoms_in_the_cell": {"As": 6, "S": 45, "Te": 50}, "structure": {"method": "A learned potential's quench, last relaxed in r²SCAN+rVV10 by our DFT code.", "cubic_cell_side_angstrom": 14.656, "positions_angstrom": {"As": [[9.79, 9.03, 8.85], [3.43, 11.13, 2.97], [0.79, 11.04, 0.02], [5.53, 1.36, 1.54], [9.76, 10.61, 6.09], [3.44, 5.91, 4.08]], "S": [[2.86, 8.31, 6.52], [13.49, 7.23, 10.39], [6.56, 3.59, 7.99], [10.68, 4.2, 12.42], [7.69, 9.39, 9.59], [7.94, 9.1, 1.5], [1.31, 1.47, 7.9], [10.77, 1.8, 9.18], [1.26, 5.32, 4.32], [3.79, 12.99, 1.68], [3.26, 8.17, 4.55], [11.85, 10.87, 7.02], [4.06, 2.9, 2.23], [3.58, 6.4, 1.91], [1.54, 11.81, 4.16], [6.17, 6.46, 6.29], [4.32, 0.93, 12.96], [14.41, 12.01, 9.34], [12.08, 14.53, 7.0], [6.45, 9.69, 12.87], [2.32, 1.19, 12.59], [1.96, 9.07, 9.49], [9.83, 6.98, 9.76], [14.04, 7.03, 6.99], [1.17, 4.1, 14.39], [8.74, 5.77, 3.34], [2.23, 9.82, 1.39], [1.82, 12.42, 13.29], [7.5, 2.52, 1.39], [9.53, 8.43, 6.68], [14.5, 10.92, 3.45], [10.73, 10.95, 11.33], [9.48, 13.68, 4.62], [6.29, 0.42, 3.5], [6.52, 14.48, 8.06], [10.34, 10.23, 3.92], [1.6, 12.6, 9.81], [7.27, 5.49, 7.71], [7.64, 13.55, 0.66], [12.59, 2.3, 4.53], [13.43, 5.12, 6.72], [0.9, 9.5, 13.0], [7.59, 0.19, 13.72], [0.08, 0.93, 9.47], [0.34, 2.59, 0.77]], "Te": [[13.05, 0.39, 3.14], [2.98, 12.42, 7.57], [1.04, 0.11, 14.32], [11.4, 0.49, 13.89], [4.66, 13.5, 11.61], [6.48, 5.61, 2.51], [8.28, 11.01, 2.9], [5.64, 12.02, 0.44], [12.54, 4.41, 3.27], [4.69, 10.94, 9.53], [13.05, 2.7, 9.4], [5.04, 12.33, 5.31], [7.52, 13.6, 11.6], [7.24, 4.05, 14.18], [12.37, 3.05, 14.03], [12.0, 11.05, 0.43], [11.01, 4.82, 6.44], [2.78, 1.43, 3.95], [11.49, 7.5, 11.55], [14.42, 9.41, 9.0], [10.25, 4.6, 1.76], [5.1, 8.36, 7.63], [6.77, 2.14, 5.03], [10.84, 13.22, 10.46], [6.21, 6.12, 11.39], [2.03, 6.04, 11.49], [4.34, 9.36, 14.16], [10.28, 4.25, 9.03], [4.2, 4.97, 12.98], [10.42, 14.52, 2.5], [9.71, 0.53, 6.46], [2.76, 4.75, 8.95], [7.27, 11.75, 8.82], [1.04, 7.39, 14.22], [8.78, 2.82, 12.17], [6.38, 9.95, 5.51], [14.51, 4.11, 12.16], [12.0, 8.52, 1.52], [13.02, 13.95, 12.01], [13.97, 8.87, 5.14], [4.93, 3.39, 9.89], [4.15, 2.58, 6.01], [5.62, 8.25, 2.01], [12.66, 12.71, 5.63], [12.99, 6.76, 14.29], [1.25, 14.45, 6.12], [7.66, 7.64, 13.14], [0.07, 7.06, 3.16], [4.36, 0.3, 8.67], [9.75, 11.16, 13.54]]}}, "density": {"method": "The volume that VASP's r²SCAN+rVV10 gave after the learned potential's quench.", "known_error": "It was about 4% under the measured density in 32 chalcogenide glasses and films.", "g_per_cm3": 4.36}, "thermal_conductivity": {"method": "Calculated by the harmonic theory of Allen and Feldman, in r²SCAN+rVV10 without spin, by our plane-wave PAW DFT code. That relaxed the cell's atoms again at its volume, to 0.003 eV/Å, and found its force constants by perturbation theory, at 300 eV and Γ. They were interpolated to 4×4×4 wavevectors, with the long-ranged forces of the Born charges. A mode's diffusivity sums its couplings to the others by the heat flux, and we gave that sum's delta function a Gaussian's standard deviation of 0.37 meV, which is four spacings of the lower half of the modes. The modes have Bose–Einstein statistics, and the structure is frozen at every temperature. Anharmonicity, the long free paths of sound waves, any electrons' heat and a film's interfaces are left out.", "known_error": "It usually reads low, and it failed its check on changes. For about 35 chalcogenide glasses and films at room temperature, it gave a median of about 0.75 of the measured value, and 0.6 to 1.15 for eight in ten. Most bulk selenides read about 0.7, as did Ge₂Sb₂Te₅, the best-measured film, while one laboratory's films and two Te-rich glasses mostly read high. It followed the changes among bulk Ge–Ga–Se glasses, but among like tellurides it did worse than assuming none. Other temperatures are unchecked, and many such glasses soften or crystallise below 600 K.", "cautions": ["Some of these results are doubtful; see the notes after them."], "at_300_k_w_per_m_k": 0.143, "along_x_y_and_z_at_300_k_w_per_m_k": [0.14, 0.146, 0.142], "by_temperature_w_per_m_k": {"100 K": 0.132, "150 K": 0.138, "200 K": 0.141, "250 K": 0.142, "300 K": 0.143, "400 K": 0.143, "500 K": 0.144, "600 K": 0.144}, "notes_on_the_results": {"cautions": ["In this cell, some interpolated modes away from Γ are imaginary, and are left out."]}}, "dielectric_response": {"method": "Perturbation theory in r²SCAN+rVV10 by our DFT code, on one shifted k-point, with the ions' part from the harmonic modes at Γ. One soft mode can dominate that part in a cell.", "known_error": "These weren't checked against measurements, and defect levels in a quenched cell's gap can inflate them. In 99 chalcogenide cells the electronic constant was a median 6% above that of a method in VASP, and the static one 9%. In this cell, the program warned that the k-points may be too few for this response.", "electronic_dielectric_constant": 13.0, "static_dielectric_constant": 25.5, "mean_born_charges_e": {"As": 2.15, "S": -1.29, "Te": 0.9}}, "run_times": ["r²SCAN+rVV10 relaxation, perturbation theory with a field and Allen–Feldman sums in our DFT code (101 atoms): 1,016 s on 16 vCPUs (AMD EPYC)."]}